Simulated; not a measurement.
{"formula": "Na2WS4", "space_group": "I-42m", "property": "Bader charges", "method": {"name": "r²SCAN+rVV10, with Bader's analysis of the density", "program": "our DFT code", "known_error": "In our tests on over 100 crystals, our DFT code's and VASP's mean charges of an element differed by 0.01 e in the median, and by about 0.3 e at most, in perchlorates, where our DFT code's match a calculation with all the electrons."}, "notes": ["A Bader charge is not an oxidation state: in a salt it's usually smaller, and in an alloy it also counts how the atoms share the space.", "Our own script averages the atoms' charges, and gives any maximum of the density on a bond between two like atoms of a non-metal or metalloid to those atoms.", "The values leave out spin–orbit coupling.", "The remaining notes are on the crystal's structure and ground state.", "The gap in r²SCAN+rVV10 is typically 20 to 30% too narrow, by our tests."], "caution": "The crystal's structure or ground state is in some doubt; see the notes after the results.", "values": {"mean_charges_e": {"Na": 0.88, "W": 1.83, "S": -0.9}, "mean_basin_volumes_Å3": {"Na": 10.2, "W": 14.5, "S": 34.8}}, "structure": {"cell": {"a": 6.972, "c": 7.337}, "sites": [["Na", "4c", 0, 0.5, 0], ["W", "2a", 0, 0, 0], ["S", "8i", 0.1818, 0.1818, 0.1737]], "relaxed_in": "r²SCAN+rVV10", "starting_structure": "a calculated one from the Alexandria database"}, "ground_state": {"method": "r²SCAN+rVV10", "program": "our DFT code", "energy_above_hull_meV_per_atom": 37, "magnetic_order": "none"}, "notes_on_the_results": {"notes": ["The basins leave out 2% of the cell, where the density is under 0.001 electrons per bohr³.", "The remaining notes are on the crystal's structure and ground state.", "The crystal's strongest bonds, judged by their lengths, formed layers before its relaxation, and now form a three-dimensional network.", "Another structure of this formula, one from our own calculations in space group P-42_1c, lies 20 meV per atom below the crystal."]}, "run_times": {"this_property": ["Our DFT code, r²SCAN+rVV10 single point with Bader charges (7 atoms, 6×6×6 k-mesh): 11 s on 4 vCPUs (AMD EPYC)."]}}